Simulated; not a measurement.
{"formula": "K4TlCl5", "space_group": "Immm", "property": "spin–orbit splittings at the band edges", "method": {"name": "r²SCAN with spin–orbit coupling", "program": "dft", "known_error": "In our tests on 11 semiconductors with no atom heavier than tellurium, r²SCAN's split-off energies were typically 5% under the measured ones (in Carrier and Wei, arXiv:cond-mat/0403409), while its gaps are usually too narrow, and its spin splittings have had only one test against measurement (Sakano et al., arXiv:1205.3005)."}, "notes": ["The bands, and so the gap, were made self-consistent with spin–orbit coupling, with no atom moved.", "The crystal has an inversion, which with time reversal keeps every level twofold, so no band's spins are split.", "Coordinates of k are in the reciprocal axes of the conventional cell.", "The remaining notes are on the crystal's structure and ground state.", "Without spin–orbit coupling, the gap in r²SCAN+rVV10 of a halide of Tl or Pb is typically about 10% too narrow.", "With spin–orbit coupling a gap in r²SCAN+rVV10 is usually too narrow, so it needn't be nearer the real one than the gap without."], "structure": {"cell": {"a": 4.417, "b": 6.261, "c": 22.201}, "sites": [["K", "4i", 0, 0, 0.2019], ["K", "4i", 0, 0, 0.4002], ["Tl", "2a", 0, 0, 0], ["Cl", "2d", 0.5, 0, 0.5], ["Cl", "4j", 0.5, 0, 0.1039], ["Cl", "4j", 0.5, 0, 0.301]], "relaxed_in": "r²SCAN+rVV10", "starting_structure": "a calculated one from the Alexandria database"}, "values": {"r²SCAN_gap_without_the_coupling_eV": 4.34, "r²SCAN_gap_with_the_coupling_eV": 3.86, "valence_top_at": "near k = (0.28, 0.5, 0.11)", "conduction_bottom_at": "zone-boundary point k = (0, 0.5, 0.5)", "valence_spin_splitting_meV": 0, "valence_spin_splitting_coefficient_α_eV_Å": 0, "conduction_spin_splitting_meV": 0, "conduction_spin_splitting_coefficient_α_eV_Å": 0}, "ground_state": {"method": "r²SCAN+rVV10", "program": "dft", "energy_above_hull_meV_per_atom": 8, "magnetic_order": "none"}, "notes_on_the_results": {"notes": ["Without the coupling, the conduction edge at the zone-boundary point k = (0, 0.5, 0.5) has three levels within 1.96 eV. With it, the second pair of levels there lies 843 meV higher than the first, and the third 2.39 eV higher. The closest fit to one threefold level has a split-off energy of 1.04 eV. That doesn't count as a value, since levels so far apart may be unrelated, and fit by chance.", "Without the coupling, the valence edge isn't a threefold level that lies clear of the other bands, so it gets no split-off energy."]}, "run_times": {"this_property": ["r²SCAN single point, 2 runs (10 atoms): 7 s (25 k-points) and 14 s (120 k-points) on 4 vCPUs (Intel Xeon).", "r²SCAN single point with band energies, 2 runs (10 atoms, 25 k-points): 13 s (bands at 31 k-points) and 15 s (bands at 53 k-points) on 4 vCPUs (Intel Xeon).", "r²SCAN+SOC single point with band energies (10 atoms, 25 k-points, with a search for the band edges over many further k-points): 15 s on 16 vCPUs (Intel Xeon).", "Together these used 7.3 vCPU-minutes."]}}